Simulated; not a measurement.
{"formula": "CsAlBr4", "space_group": "Pnma", "property": "Seebeck coefficient against doping and temperature", "of": {"carriers": "electrons"}, "method": {"name": "Boltzmann equation at a constant relaxation time, on r²SCAN's bands with spin–orbit coupling and without rVV10", "program": "The DFT code and BoltzTraP2 26.3.1", "known_error": "In our only tests with gaps over 1 eV in r²SCAN, on three oxides and TiCoSb, whose gaps reach 2.2 eV, it fell short of all 14 measured coefficients, typically by a third. Our checks add no k-points between the lines that a note describes, so a value can occasionally be off by several times what they show, above all where many bands cross near an edge, as in a supercell."}, "notes": ["Each mass is that of one parabolic band with as many electrons and the same conductivity or Seebeck coefficient.", "The values without an axis are for grains of all orientations side by side.", "While one sign of carrier conducts, the coefficient depends on how the relaxation time changes with energy, and not on its length. The second set of values has scattering in proportion to the density of states, which in doped crystals missed measurements by more, nearly always falling short, and sometimes had the wrong sign.", "The highest power factor is sought among the dopings of 10¹⁷ to 10²¹ per cm³ that give the coefficient the carriers' own sign, and leave the Fermi level within 0.5 eV of the gap.", "Doping only moves the Fermi level in the static crystal's bands, which is crude at 10²¹ per cm³. Phonon drag and polarons are left out, and whether the crystal can be so doped or so heated isn't calculated.", "The remaining notes are on the crystal's structure and ground state.", "The gap of a halide in r²SCAN+rVV10 is typically 25 to 35% too narrow, by our tests."], "caution": "Some of these results are doubtful; see the notes after them.", "structure": {"cell": {"a": 12.082, "b": 7.404, "c": 9.791}, "sites": [["Cs", "4c", 0.1811, 0.25, 0.1731], ["Al", "4c", 0.0727, 0.25, 0.6926], ["Br", "4c", 0.2277, 0.25, 0.5555], ["Br", "4c", 0.4101, 0.25, 0.9291], ["Br", "8d", 0.0818, 0.0002, 0.8335]], "relaxed_in": "r²SCAN+rVV10", "starting_structure": "a measured one from the Crystallography Open Database"}, "values": {"net_doping_per_cm3": [1e+18, 1e+19, 1e+20, 1e+21], "seebeck_coefficient_microvolt_per_K": {"300 K": [-374, -187, -55, null], "600 K": [-466, -272, -107, null], "900 K": [-524, -328, -153, null]}, "seebeck_coefficient_with_scattering_by_density_of_states_microvolt_per_K": {"300 K": [-327, -144, -27, null], "600 K": [-412, -219, -56, null], "900 K": [-461, -265, -86, null]}, "seebeck_coefficient_by_axis_microvolt_per_K": {"a": {"300 K": [-372, -184, -50, null], "600 K": [-458, -263, -91, null], "900 K": [-504, -307, -122, null]}, "b": {"300 K": [-376, -188, -59, null], "600 K": [-471, -277, -116, null], "900 K": [-536, -341, -169, null]}, "c": {"300 K": [-375, -187, -55, null], "600 K": [-467, -272, -109, null], "900 K": [-526, -331, -156, null]}}, "conductivity_over_relaxation_time_1e18_per_ohm_m_s": {"300 K": [0.069, 0.68, 6.1, null], "600 K": [0.064, 0.64, 5.7, null], "900 K": [0.059, 0.58, 5.2, null]}, "conductivity_over_relaxation_time_by_axis_1e18_per_ohm_m_s": {"a": {"300 K": [0.062, 0.61, 5.1, null], "600 K": [0.056, 0.55, 4.6, null], "900 K": [0.048, 0.47, 3.9, null]}, "b": {"300 K": [0.079, 0.78, 7.2, null], "600 K": [0.075, 0.75, 7.0, null], "900 K": [0.071, 0.71, 6.7, null]}, "c": {"300 K": [0.066, 0.65, 5.8, null], "600 K": [0.062, 0.61, 5.5, null], "900 K": [0.057, 0.56, 5.1, null]}}, "fermi_level_above_the_conduction_band_bottom_eV": {"300 K": [-0.05, 0.03, 0.18, null], "600 K": [-0.15, -0.02, 0.17, null], "900 K": [-0.28, -0.1, 0.13, null]}, "conductivity_mass_in_electron_masses": {"300 K": [0.41, 0.41, 0.47, null], "600 K": [0.44, 0.44, 0.49, null], "900 K": [0.48, 0.49, 0.54, null]}, "seebeck_mass_in_electron_masses": {"300 K": [0.39, 0.4, 0.4, null], "600 K": [0.4, 0.4, 0.42, null], "900 K": [0.42, 0.43, 0.45, null]}, "highest_power_factor_over_relaxation_time_1e10_W_per_m_K2_s": {"300 K": 2.5, "600 K": 6.8, "900 K": 13}, "doping_at_that_power_factor_per_cm3": {"300 K": 2e+19, "600 K": 6e+19, "900 K": 2e+20}, "seebeck_coefficient_at_that_power_factor_microvolt_per_K": {"300 K": -133, "600 K": -139, "900 K": -121}, "gap_of_these_bands_eV": 5.04}, "ground_state": {"method": "r²SCAN+rVV10", "program": "dft", "energy_above_hull_meV_per_atom": 5, "magnetic_order": "none"}, "notes_on_the_results": {"notes": ["The bands have a gap of 5.04 eV, against a gap of 5.11 eV without spin–orbit coupling.", "The sums count the calculated bands' states within 1.2 eV of the band edges, with BoltzTraP2's limit on the Fermi function's argument (fd._FD_XMAX) set to 60. For the second set, our script finds the mean squared velocity at each energy in bins of 0.005 meV, on up to eight randomly shifted k-meshes.", "BoltzTraP2 interpolated the bands from 168 k-points that symmetry leaves distinct, and misses further points near the edges by about 1 meV. The crystal's lattice planes lie up to 12.1 Å apart, so each k-point near a band edge was put on a line of 12 across the zone, at right angles to those planes. As a check, the sums were repeated with lines of half as many, and with a Fourier series that is smoother from one line to the next, each time with other random shifts. That changes the given tables of Seebeck coefficients and conductivities by 1% or less, with a coefficient's size taken as at least 86 μV/K and at most 500.", "A null Seebeck coefficient at one doping is where the Fermi level would lie over 0.5 eV beyond the gap, which wasn't calculated.", "The remaining notes are on the crystal's structure and ground state.", "The crystal lies 5 meV per atom above another structure of this formula, one built by analogy with a form of CsTlBr₄, in space group P2_12_12_1."]}, "run_times": {"this_property": ["r²SCAN single point (24 atoms, 12 k-points): 19 s on 4 vCPUs (AMD EPYC).", "r²SCAN single point (24 atoms, 54 k-points): 12 s on 16 vCPUs (AMD EPYC).", "r²SCAN single point with band energies (24 atoms, 12 k-points, bands at 47 k-points): 18 s on 16 vCPUs (AMD EPYC).", "r²SCAN single point with band energies (24 atoms, 12 k-points, bands at 4 k-points): 31 s on 4 vCPUs (Intel Xeon).", "r²SCAN+SOC single point with band energies, 3 runs (24 atoms, 12 k-points): from 19 s (bands at 16 k-points) to 45 s (bands at 21 k-points) on 16 vCPUs, summing to 1.8 min.", "r²SCAN+SOC single point with band energies (24 atoms, 12 k-points, bands at 104 k-points): 3.6 min on 16 vCPUs (Intel Xeon).", "BoltzTraP2, band interpolation and Boltzmann transport, 3 runs (24 atoms, 29 bands): from 15 s (123 irreducible k-points) to 21 s (168 irreducible k-points) on 4 vCPUs (AMD EPYC), summing to 52 s.", "Together these used 1.7 vCPU-hours."]}}